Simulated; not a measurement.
{"formula": "La3Mg2Sb6", "space_group": "C2/m", "property": "electric field gradients and quadrupole couplings", "method": {"name": "r²SCAN+rVV10", "program": "dft", "known_error": "In our tests on 74 crystals, 83 quadrupole couplings of various elements lay typically 10% from the measured ones, and within 25% four times in five, though small ones can be far off."}, "notes": ["The gradients are for atoms at rest. Vzz is the tensor's principal value of largest size. A coupling is the size of eQVzz/h, for the isotope's tabulated quadrupole moment Q (Stone, IAEA, INDC(NDS)-0833, 2021). A site's number counts its element's sites in the structure's order.", "Spin–orbit coupling is left out, which can move the gradients at and beside Sb. In our tests it moved some heavy elements' by next to nothing, and Bi's in Bi₂Se₃ by over half."], "caution": "Some of these results are doubtful; see the notes after them.", "values": {"sites": {"La1": {"Vzz_1e21_V_per_m2": 7.0, "asymmetry": 0.18, "isotope": "139La", "quadrupole_coupling_size_MHz": 34.9, "highest_NQR_line_MHz": 7.45}, "La2": {"Vzz_1e21_V_per_m2": 7.27, "asymmetry": 0.12, "isotope": "139La", "quadrupole_coupling_size_MHz": 36.2, "highest_NQR_line_MHz": 7.75}, "La3": {"Vzz_1e21_V_per_m2": 4.72, "asymmetry": 0.17, "isotope": "139La", "quadrupole_coupling_size_MHz": 23.5, "highest_NQR_line_MHz": 5.02}, "Mg1": {"Vzz_1e21_V_per_m2": -0.86, "asymmetry": 0.22, "isotope": "25Mg", "quadrupole_coupling_size_MHz": 4.15, "highest_NQR_line_MHz": 1.23}, "Mg2": {"Vzz_1e21_V_per_m2": -0.83, "asymmetry": 0.32, "isotope": "25Mg", "quadrupole_coupling_size_MHz": 4.01, "highest_NQR_line_MHz": 1.18}, "Sb1": {"Vzz_1e21_V_per_m2": -38.8, "asymmetry": 0.37, "Vzz_axis": "at 89° to its shortest bond (to Sb)", "isotope": "121Sb", "quadrupole_coupling_size_MHz": 510, "highest_NQR_line_MHz": 149}, "Sb2": {"Vzz_1e21_V_per_m2": -40.3, "asymmetry": 0.37, "Vzz_axis": "at 90° to its shortest bond (to Sb)", "isotope": "121Sb", "quadrupole_coupling_size_MHz": 529, "highest_NQR_line_MHz": 155}, "Sb3": {"Vzz_1e21_V_per_m2": -39.7, "asymmetry": 0.39, "Vzz_axis": "at 89° to its shortest bond (to Sb)", "isotope": "121Sb", "quadrupole_coupling_size_MHz": 521, "highest_NQR_line_MHz": 152}, "Sb4": {"Vzz_1e21_V_per_m2": 5.66, "asymmetry": 0.84, "Vzz_axis": "at 55° to its shortest bond (to Mg)", "isotope": "121Sb", "quadrupole_coupling_size_MHz": 74.3, "highest_NQR_line_MHz": 20.2}, "Sb5": {"Vzz_1e21_V_per_m2": 5.8, "asymmetry": 0.89, "Vzz_axis": "at 54° to its shortest bond (to Mg)", "isotope": "121Sb", "quadrupole_coupling_size_MHz": 76.2, "highest_NQR_line_MHz": 20.5}, "Sb6": {"Vzz_1e21_V_per_m2": -8.08, "asymmetry": 0.84, "Vzz_axis": "along b", "isotope": "121Sb", "quadrupole_coupling_size_MHz": 106, "highest_NQR_line_MHz": 28.8}, "Sb7": {"Vzz_1e21_V_per_m2": -39.0, "asymmetry": 0.39, "Vzz_axis": "at 90° to its shortest bond (to Sb)", "isotope": "121Sb", "quadrupole_coupling_size_MHz": 512, "highest_NQR_line_MHz": 149}}}, "structure": {"cell": {"a": 23.012, "b": 4.385, "c": 13.208, "beta": 101.02}, "sites": [["La", "4i", 0.109, 0, 0.866], ["La", "4i", 0.1103, 0, 0.541], ["La", "4i", 0.1119, 0, 0.2035], ["Mg", "4i", 0.2519, 0, 0.0975], ["Mg", "4i", 0.2521, 0, 0.4033], ["Sb", "2a", 0, 0, 0], ["Sb", "2d", 0, 0.5, 0.5], ["Sb", "4i", 0.0022, 0, 0.3342], ["Sb", "4i", 0.3295, 0, 0.6085], ["Sb", "4i", 0.33, 0, 0.9452], ["Sb", "4i", 0.3376, 0, 0.2785], ["Sb", "4i", 0.4981, 0, 0.8328]], "relaxed_in": "r²SCAN+rVV10", "starting_structure": "a guess, made by putting other elements into another crystal's structure, and relaxing or resizing it with learned potentials"}, "ground_state": {"method": "r²SCAN+rVV10", "program": "dft", "energy_above_hull_meV_per_atom": 0, "magnetic_order": "none"}, "notes_on_the_results": {"notes": ["By Löwdin's projections, Sb2's p orbital along the axis of Vzz holds 1.39 electrons, and the two across it 1.01 each on average; Sb3's p orbital along the axis of Vzz holds 1.39 electrons, and the two across it 1.01 each on average; Sb7's p orbital along the axis of Vzz holds 1.39 electrons, and the two across it 1.01 each on average. These counts move charge from anions to cations, so they compare only between sites with like neighbours, and to about 0.03 electron. In our tests such counts followed large changes of a gradient, but not always those of about 10%.", "At La1, La2, La3, Mg1 and Mg2, a coarser mesh of k-points may change the gradient by up to a quarter, or by 0.04 × 10²¹ V/m² where it is small.", "Where the asymmetry is near 1, Vzz's sign and axis say little."]}, "run_times": {"this_property": ["r²SCAN+rVV10 single point with electric field gradients, 2 runs (22 atoms): 47 s (144 k-points) and 66 s (320 k-points) on 16 vCPUs (Intel Xeon).", "r²SCAN+rVV10 single point (22 atoms, 144 k-points): 52 s on 16 vCPUs (Intel Xeon).", "Together these used 44 vCPU-minutes."]}}